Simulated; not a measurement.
{"formula": "K3CmF8", "space_group": "I4/mmm", "property": "refractive index and optical absorption", "method": {"name": "r²SCAN by independent particles, moved to HSE06's gap, without excitons, local fields, phonons or spin–orbit coupling", "program": "dft", "known_error": "We have no test on magnets, and in our tests on 54 other crystals with direct gaps over 1.2 eV, it missed the refractive index measured below the gap by 3% on average."}, "notes": ["Spin–orbit coupling, which is left out, widens the band gap by an estimated 0.05 eV, and may move the onsets by as much.", "The onsets share the error of HSE06's gap. We have no test on such magnets, and in our tests on four magnetic dioxides of actinides HSE06 missed the measured gap by 0.3 eV on average.", "Coordinates of k are in the reciprocal axes of the conventional cell.", "The remaining notes are on the crystal's structure and ground state.", "Nearly all the compounds of Cm from which the hull is built are copies of like elements' compounds, so a missing competing phase is likelier than usual.", "A partly filled 5f shell has several states in r²SCAN, and a calculation can end in one that is up to 0.1 eV per atom above the lowest, with another gap and another ranking of the magnetic orders.", "The ground state's moments on curium are the spins alone, without the orbital moments that spin–orbit coupling brings. The real moments on curium, and their order, may be quite different, or they may vanish.", "r²SCAN puts the filled 5f levels of curium too high and the empty ones too low, so the real gap may be much wider than r²SCAN's, as it was by 1.5 to 2 eV in our tests of three dioxides.", "r²SCAN can choose the wrong magnetic order, or give one to a crystal that really has none."], "caution": "Some of these results are doubtful; see the notes after them.", "values": {"refractive_index_at_long_wavelengths": 1.82, "electronic_permittivity": 3.31, "refractive_index_at_589_nm": 1.59, "refractive_index_at_589_nm_by_polarisation": {"across c": 1.8, "along c": 1.24}, "birefringence_at_long_wavelengths": 0.095, "birefringence_at_589_nm": 0.889, "abbe_number": null, "onset_of_direct_absorption_at_1_per_μm_eV": 1.16, "onset_above_band_gap_eV": 0.03, "onset_of_direct_absorption_at_10_per_μm_eV": 1.22, "direct_absorption_at_589_nm_per_μm": 5.0, "efficiency_of_an_ideal_solar_cell_0.5_μm_thick_by_direct_absorption_percent": 26.7}, "structure": {"cell": {"a": 5.884, "c": 11.757}, "sites": [["K", "2a", 0, 0, 0], ["K", "4d", 0, 0.5, 0.25], ["Cm", "2b", 0, 0, 0.5], ["F", "16m", 0.2146, 0.2146, 0.391]], "relaxed_in": "r²SCAN", "starting_structure": "a guess, made by putting other elements into another crystal's structure, with its cell estimated from like compounds, by learned potentials and a fit to DFT's volumes"}, "ground_state": {"method": "r²SCAN", "program": "dft", "energy_above_hull_meV_per_atom": 8, "magnetic_order": "ferromagnetic", "kind_of_order_is_decided_in_this_method": false}, "notes_on_the_results": {"notes": ["Every transition is moved up by 0.95 eV, which makes the least direct gap 1.16 eV, as in HSE06. The band gap in HSE06 is 1.13 eV, and without phonons nothing is absorbed between the two.", "The transition across r²SCAN's least direct gap, at a point near k = (0.33, 0.33, 0), is weak: its Kane energy 2|p|²/m is 0.01 eV, as a mean over polarisations. That is summed over the 2 transitions within about 0.03 eV of the lowest. No transition at that point up to 3.0 eV higher has a mean Kane energy of 1 eV. But absorption is strong just above that gap, so the transition across the least direct gap doesn't describe the edge.", "The polarisations' onsets lie close together: their spread, from where one reaches 1 per μm to where all do, is 0.03 eV.", "Up to 8 eV, the mean ε₂, smoothed by 0.1 eV, has 8 peaks, of which the lowest in energy and the most prominent are 2.7 at 1.3 eV, 2.1 at 1.8 eV, 2.7 at 4.9 eV and 1.6 at 6.9 eV.", "Light of 589 nm lies above the direct gap, so the index there is the real part of a complex one, which we haven't tested and which can change fast with the wavelength. The mean index rises by 0.2703 from 656 to 486 nm, for an Abbe number of 2.2, which doesn't count, since the crystal absorbs at or near those wavelengths.", "The mean indices, the absorption, its onsets and the efficiency are from n and k averaged over the three principal polarisations, whose permittivities are the eigenvalues of the complex tensor. The electronic permittivity is the mean of those eigenvalues in the static limit, and so needn't be the mean index squared. At 589 nm the three polarisations have indices of 1.24, 1.42 and 2.13, and coefficients 4πk/λ of 1.1, 1.9 and 12 per μm. The calculated state has less symmetry than the space group, so the principal polarisations aren't those that the space group singles out, and this spectrum is that of one domain. A figure across c is from ε averaged over that plane. Where the polarisations differ much, a real film or powder can be far from their mean, depending on its grains' size and orientation.", "Sunlight (AM1.5G) offers 43.3 mA/cm² above the band gap of 1.13 eV, of which a film 500 nm thick on a mirror, with no reflection at its front, absorbs 34.8. With only the radiative loss of a perfect absorber with that gap, a film's efficiency would be 26.7%. That is as uncertain as the absorption near the edge.", "The shift exceeds the gap that it corrects, so the strength of the absorption near the edge is uncertain. Where that absorption is strong, the index is uncertain too, even at long wavelengths. In a magnet one shift for all transitions is crude, and those within an ion's own shell, which colour many such crystals, are missing. Its magnetic order, with its orbitals, has less symmetry than the given structure, and so adds to any difference between polarisations. Domains, or warmth, would average that part out. If p, d or f levels of Cm form a band edge, spin–orbit coupling mixes them, which can brighten a weak or forbidden transition, though not one that parity forbids. r²SCAN misplaces the f levels of Cm, so the transitions from or to them are unreliable.", "The order of its orbitals, or a slight distortion, splits polarisations that the given structure makes alike, so the spread of the onsets is unsure, and the birefringence may owe something to that order.", "The remaining notes are on the crystal's structure and ground state.", "The magnetic order is undecided, since the lowest states are too close to rank with confidence.", "A distortion to a lower symmetry strains the crystal by up to 0.5% and shifts atoms by up to 0.03 Å, which is averaged out in the structure that is given."]}, "run_times": {"this_property": ["HSE06 single point with band energies, 2 runs (12 atoms, 32 k-points, bands at 3 k-points, spin-polarised): 1.9 to 2.8 min each on 16 vCPUs (Intel Xeon).", "PBEsol+U single point, 2 runs (12 atoms, 16 k-points, spin-polarised): 5 to 6 s each on 4 vCPUs (AMD EPYC).", "PBEsol+U search for the lowest filling of the orbitals (12 atoms, 16 k-points, spin-polarised, light settings): 6 s on 4 vCPUs (AMD EPYC).", "r²SCAN single point with independent-particle optics (12 atoms, 200 k-points, 54 empty bands, k·p interpolation between the k-points, spin-polarised): 5.6 min on 4 vCPUs (AMD EPYC).", "r²SCAN single point with independent-particle optics (12 atoms, 200 k-points, 1 k-point for the optics, 27 empty bands, spin-polarised): 16 s on 16 vCPUs (AMD EPYC).", "Together these used 1.7 vCPU-hours."]}}